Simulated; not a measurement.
{"formula": "Na2TcF7", "space_group": "C2/c", "property": "band gap", "method": {"name": "HSE06, without phonons or spin–orbit coupling", "program": "dft", "known_error": "In our one test on a magnet of a 4d or 5d metal HSE06's gap was about 2 eV wider than the measured one, and in 44 magnetic insulators of 3d metals it missed by 0.7 eV on average."}, "notes": ["Excitations within a partly filled d shell can absorb light far below this gap.", "Coordinates of k are in the reciprocal axes of the conventional cell.", "The remaining notes are on the crystal's structure and ground state.", "r²SCAN can choose the wrong magnetic order, or give one to a crystal that really has none."], "values": {"band_gap_eV": 3.89, "gap_type": "indirect", "valence_top_at": "zone-boundary point k = (0, 0, 0.5)", "conduction_bottom_at": "zone-boundary point k = (0.5, 0.5, 0)", "least_direct_gap_eV": 3.93, "least_direct_gap_at": "zone-boundary point k = (0, 0, 0.5)"}, "structure": {"cell": {"a": 12.428, "b": 6.13, "c": 8.604, "beta": 128.28}, "sites": [["Na", "8f", 0.1924, 0.0785, 0.2877], ["Tc", "4e", 0, 0.6259, 0.25], ["F", "4e", 0, 0.942, 0.25], ["F", "8f", 0.0869, 0.3288, 0.0258], ["F", "8f", 0.1193, 0.373, 0.3753], ["F", "8f", 0.1623, 0.2996, 0.7772]], "relaxed_in": "r²SCAN", "starting_structure": "a calculated one from the Alexandria database"}, "ground_state": {"method": "r²SCAN", "program": "dft", "energy_above_hull_meV_per_atom": 0, "band_gap_eV": 2.3, "magnetic_order": "antiferromagnetic"}, "run_times": {"this_property": ["HSE06 single point with band energies (20 atoms, 36 k-points, bands at 6 k-points, spin-polarised): 1.8 min on 16 vCPUs (Intel Xeon)."]}}